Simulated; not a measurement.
{"material": "amorphous Mg₀.₆P₀.₄O₁.₆ on Si", "family": "amorphous insulators on silicon, germanium and other cubic channels", "design": {"channel": "Si", "host": "Mg", "guest": "P", "share": 0.4, "nitrogen": 0}, "what": "one periodic stack of amorphous Mg₀.₆P₀.₄O₁.₆ and Si(001), with two interfaces", "formula": "Mg30O96P20Si88", "method": "A stack is periodic, with two abrupt interfaces on Si(001), and has no native oxide, interlayer, hydrogen or fixed charge. The insulator has just enough extra anions to take the electrons of the faces' cut bonds. The insulator was melted and quenched between the faces by the learned potential PET-MAD, with every mass set to 25 u, under restraints that keep the channel whole, its back bonds free of anions, the anions apart and the film unpolarised. Then r²SCAN relaxed it for up to about eight steps at one k-point, with the channel's inner planes held, and lined up the two sides by the potentials at their atoms. The insulator's edges are medians over 6 cells of the glass alone, which PET-MAD quenched and r²SCAN relaxed. They are from PBE0 with 1/ε∞ of exact exchange, in one snapshot of PET-MAD's zero-point and 300 K vibrations. The channel's edges are HSE06's at r²SCAN's lattice, with the valence edge raised as spin–orbit coupling raises r²SCAN's. The code is our DFT code, but for the channel's lattice and spin–orbit shift and the glass's ε∞, which are VASP's.", "check_against_measurements": {"summary": "This method failed its check, against internal photoemission from one group on 12 channels and photoemission from seven groups on silicon. Between channels, a change in the insulator's conduction edge over the channel's valence edge was 0.68 eV off (root mean square), where 0.5 was allowed and predicting no change gives 0.70. A change of insulator was 0.69 eV off for electrons, against 0.64, and 0.87 for holes, against 0.92. Without silica, both were about twice as far off as predicting no change. Against internal photoemission, the conduction edges of insulators other than silica lay 0.5 eV too low on silicon, on average, and 0.5 eV too high on germanium. Barriers for holes were 0.7 eV too high on average, and Al₂O₃'s and HfO₂'s on silicon 0.9 to 2.3 eV too high. Nine of the alloy channels weren't compared, SiGe among them. The channel's gap, which the barrier for electrons subtracts, is unchecked, as are the density, the permittivity and the bonds.", "properties": {}}, "caveats": ["The potential feels no long-range field, and it sets where the ions near the interface end up, and so the interface's dipole. Melting eight pairs again in r²SCAN moved their mean barriers by up to 0.7 eV, and the standard errors leave that out.", "A stack has a gap if r²SCAN gives it over 0.3 eV at its one k-point. The others are averaged in, and the mean is unsound if they are the majority.", "By our own rule, a cell is partly crystallised if its cations' strongest Bragg peak is over half a perfect crystal's. Glassy ones have 0.15 to 0.4 of it, and some lie between.", "The hybrid's gaps of these glasses can miss those of real films by about 2 eV either way. Silica's is 9.9 eV against a measured 8.9 (Afanas'ev and Stesmans, 2000)."], "against_photoemission": "This very pair wasn't compared. In the check's MgO on Si, the insulator's conduction edge over the channel's valence edge is 0.80 eV below one group's measured value, and the barrier for holes is 0.31 eV above what follows from that group's gap of the insulator. This design may miss by another amount.", "this_stack": {"electron_barrier_ev": 2.732, "hole_barrier_ev": 4.546, "r2scan_gap_at_one_k_point_ev": 1.349}, "mean_of_all_stacks": {"electron_barrier_ev": 3.05, "hole_barrier_ev": 4.231, "percent_with_a_gap": 60.0}, "partly_crystallised": false, "strongest_bragg_peak_of_the_cations": 0.23, "mean_atom_of_the_channel_faces": {"bonds_to_insulator_anions": 1.938, "bonds_to_insulator_cations": 0.062, "bonds_along_the_face": 0.125, "share_with_under_four_bonds": 0.0}, "largest_force_left_ev_angstrom": 0.245, "quench_ps": 13.8, "structure_from_learned_potential": {"lattice_angstrom": [[10.88, 0.0, 0.0], [0.0, 10.88, 0.0], [0.0, 0.0, 33.266]], "sites_fractional": [["Si", 0.0168, 0.0333, 0.4096], ["Si", 0.2354, 0.2331, 0.4126], ["Si", 0.9626, 0.4387, 0.4082], ["Si", 0.255, 0.7717, 0.4099], ["Si", 0.4775, 0.9685, 0.4154], ["Si", 0.7885, 0.2929, 0.4071], ["Si", 0.5635, 0.5047, 0.417], ["Si", 0.7417, 0.7315, 0.4055], ["Si", 0.124, 0.3646, 0.3679], ["Si", 0.378, 0.1196, 0.3731], ["Si", 0.1183, 0.8831, 0.3704], ["Si", 0.36, 0.6311, 0.369], ["Si", 0.636, 0.3778, 0.3663], ["Si", 0.8695, 0.1281, 0.3693], ["Si", 0.6168, 0.8682, 0.3691], ["Si", 0.8835, 0.6135, 0.3695], ["Si", 0.9974, 0.2458, 0.3264], ["Si", 0.2507, 0.0024, 0.3287], ["Si", 0.0013, 0.7492, 0.329], ["Si", 0.2452, 0.4968, 0.3278], ["Si", 0.4993, 0.2475, 0.3297], ["Si", 0.7449, 0.9973, 0.3291], ["Si", 0.4959, 0.7465, 0.327], ["Si", 0.7551, 0.5037, 0.3256], ["Si", 0.125, 0.125, 0.2862], ["Si", 0.375, 0.375, 0.2862], ["Si", 0.125, 0.625, 0.2862], ["Si", 0.375, 0.875, 0.2862], ["Si", 0.625, 0.125, 0.2862], ["Si", 0.875, 0.375, 0.2862], ["Si", 0.625, 0.625, 0.2862], ["Si", 0.875, 0.875, 0.2862], ["Si", 0.0, 0.0, 0.2453], ["Si", 0.25, 0.25, 0.2453], ["Si", 0.0, 0.5, 0.2453], ["Si", 0.25, 0.75, 0.2453], ["Si", 0.5, 0.0, 0.2453], ["Si", 0.75, 0.25, 0.2453], ["Si", 0.5, 0.5, 0.2453], ["Si", 0.75, 0.75, 0.2453], ["Si", 0.125, 0.375, 0.2044], ["Si", 0.375, 0.125, 0.2044], ["Si", 0.125, 0.875, 0.2044], ["Si", 0.375, 0.625, 0.2044], ["Si", 0.625, 0.375, 0.2044], ["Si", 0.875, 0.125, 0.2044], ["Si", 0.625, 0.875, 0.2044], ["Si", 0.875, 0.625, 0.2044], ["Si", 0.0, 0.25, 0.1635], ["Si", 0.25, 0.0, 0.1635], ["Si", 0.0, 0.75, 0.1635], ["Si", 0.25, 0.5, 0.1635], ["Si", 0.5, 0.25, 0.1635], ["Si", 0.75, 0.0, 0.1635], ["Si", 0.5, 0.75, 0.1635], ["Si", 0.75, 0.5, 0.1635], ["Si", 0.125, 0.125, 0.1226], ["Si", 0.375, 0.375, 0.1226], ["Si", 0.125, 0.625, 0.1226], ["Si", 0.375, 0.875, 0.1226], ["Si", 0.625, 0.125, 0.1226], ["Si", 0.875, 0.375, 0.1226], ["Si", 0.625, 0.625, 0.1226], ["Si", 0.875, 0.875, 0.1226], ["Si", 0.0035, 0.9996, 0.0816], ["Si", 0.2541, 0.2508, 0.0813], ["Si", 0.9975, 0.5054, 0.0798], ["Si", 0.2446, 0.754, 0.0786], ["Si", 0.4978, 0.9987, 0.0831], ["Si", 0.7537, 0.2514, 0.0826], ["Si", 0.4994, 0.4974, 0.0803], ["Si", 0.7539, 0.7453, 0.0834], ["Si", 0.1277, 0.3788, 0.0415], ["Si", 0.3787, 0.1204, 0.0405], ["Si", 0.1199, 0.8848, 0.0348], ["Si", 0.3752, 0.6276, 0.0393], ["Si", 0.6313, 0.3697, 0.0403], ["Si", 0.8843, 0.1322, 0.0424], ["Si", 0.6272, 0.8712, 0.0461], ["Si", 0.8733, 0.6352, 0.0369], ["Si", 0.0246, 0.2389, 0.9995], ["Si", 0.2355, 0.0308, 0.995], ["Si", 0.9519, 0.8021, 0.9947], ["Si", 0.2407, 0.5108, 0.9991], ["Si", 0.5443, 0.2028, 0.0037], ["Si", 0.7518, 0.0007, 0.0095], ["Si", 0.5257, 0.7365, 0.0026], ["Si", 0.7263, 0.5215, 0.9996], ["O", 0.6267, 0.3473, 0.6836], ["O", 0.9829, 0.6676, 0.762], ["O", 0.9999, 0.3599, 0.6609], ["P", 0.2159, 0.152, 0.5753], ["O", 0.5762, 0.1199, 0.817], ["Mg", 0.3873, 0.7419, 0.483], ["O", 0.6447, 0.4353, 0.6044], ["Mg", 0.1267, 0.9129, 0.5652], ["O", 0.9939, 0.6398, 0.8373], ["O", 0.0, 0.7657, 0.564], ["Mg", 0.132, 0.5665, 0.8645], ["O", 0.7233, 0.2692, 0.4531], ["Mg", 0.9088, 0.4678, 0.7507], ["O", 0.7933, 0.806, 0.4424], ["O", 0.7314, 0.2587, 0.8437], ["O", 0.5474, 0.423, 0.4586], ["O", 0.5218, 0.6474, 0.9044], ["Mg", 0.458, 0.0252, 0.6074], ["O", 0.2473, 0.436, 0.8767], ["O", 0.296, 0.9925, 0.9542], ["O", 0.2007, 0.2496, 0.7783], ["O", 0.0376, 0.5289, 0.9212], ["O", 0.6186, 0.6242, 0.9911], ["O", 0.0269, 0.1117, 0.8292], ["P", 0.7215, 0.1227, 0.8261], ["P", 0.2608, 0.606, 0.7829], ["Mg", 0.6951, 0.2449, 0.6295], ["Mg", 0.1325, 0.967, 0.8105], ["Mg", 0.3766, 0.297, 0.5062], ["Mg", 0.0914, 0.6843, 0.7129], ["O", 0.7408, 0.032, 0.8585], ["P", 0.5696, 0.5366, 0.6237], ["P", 0.2715, 0.5331, 0.5421], ["P", 0.6354, 0.4736, 0.7024], ["O", 0.5373, 0.1503, 0.6402], ["P", 0.4939, 0.2005, 0.7887], ["O", 0.1262, 0.1303, 0.4208], ["Mg", 0.0847, 0.6546, 0.6025], ["Mg", 0.5211, 0.4853, 0.7855], ["O", 0.1878, 0.0271, 0.7586], ["O", 0.5543, 0.7818, 0.5019], ["O", 0.4462, 0.3202, 0.8077], ["O", 0.3907, 0.6026, 0.7993], ["O", 0.4681, 0.1693, 0.8944], ["O", 0.1829, 0.8105, 0.6121], ["O", 0.2159, 0.7026, 0.451], ["P", 0.5417, 0.7883, 0.9139], ["O", 0.0602, 0.4902, 0.7198], ["O", 0.6719, 0.4689, 0.816], ["O", 0.8892, 0.002, 0.5265], ["Mg", 0.2211, 0.1135, 0.6655], ["P", 0.5445, 0.2608, 0.9178], ["O", 0.7586, 0.4788, 0.9544], ["Mg", 0.6596, 0.5265, 0.9071], ["P", 0.6393, 0.3385, 0.4844], ["Mg", 0.7835, 0.4231, 0.5657], ["O", 0.495, 0.8021, 0.9593], ["O", 0.8346, 0.1992, 0.6678], ["O", 0.7163, 0.4217, 0.5102], ["O", 0.3738, 0.4359, 0.5466], ["Mg", 0.0833, 0.6028, 0.4756], ["O", 0.5619, 0.6534, 0.6006], ["Mg", 0.8335, 0.3378, 0.9282], ["Mg", 0.2631, 0.3513, 0.8254], ["O", 0.5137, 0.5037, 0.7257], ["Mg", 0.5956, 0.7788, 0.562], ["O", 0.251, 0.2251, 0.6145], ["O", 0.6819, 0.2383, 0.9216], ["O", 0.3372, 0.7278, 0.6619], ["O", 0.6373, 0.5708, 0.6661], ["O", 0.9382, 0.2814, 0.7308], ["Mg", 0.9549, 0.2066, 0.7847], ["P", 0.9524, 0.2357, 0.6868], ["O", 0.2222, 0.4391, 0.6677], ["O", 0.4616, 0.8723, 0.8895], ["O", 0.0052, 0.1771, 0.5017], ["O", 0.3738, 0.8563, 0.4284], ["O", 0.2272, 0.2378, 0.5388], ["O", 0.6566, 0.6179, 0.4292], ["P", 0.2621, 0.1432, 0.7565], ["O", 0.1315, 0.1389, 0.9881], ["Mg", 0.3633, 0.5705, 0.6883], ["Mg", 0.563, 0.9689, 0.5095], ["O", 0.0513, 0.5897, 0.6559], ["O", 0.9994, 0.8542, 0.8076], ["P", 0.0261, 0.7202, 0.8022], ["O", 0.8037, 0.4428, 0.8762], ["Mg", 0.3552, 0.0158, 0.9009], ["O", 0.9085, 0.5612, 0.5701], ["O", 0.4285, 0.561, 0.4084], ["O", 0.9759, 0.0295, 0.8989], ["P", 0.0933, 0.6456, 0.9394], ["P", 0.086, 0.4665, 0.6757], ["Mg", 0.113, 0.3199, 0.4899], ["O", 0.3817, 0.1101, 0.7847], ["O", 0.9574, 0.0003, 0.4535], ["O", 0.6796, 0.8163, 0.912], ["O", 0.5255, 0.3973, 0.9038], ["O", 0.7693, 0.7323, 0.5452], ["O", 0.9826, 0.3036, 0.958], ["O", 0.1866, 0.4991, 0.8], ["O", 0.1116, 0.2205, 0.8895], ["O", 0.3158, 0.6592, 0.5293], ["Mg", 0.916, 0.149, 0.5609], ["P", 0.9017, 0.6807, 0.545], ["O", 0.7954, 0.1183, 0.7886], ["P", 0.9944, 0.0339, 0.498], ["O", 0.9296, 0.6588, 0.5003], ["O", 0.1922, 0.0146, 0.8665], ["O", 0.0583, 0.1473, 0.6835], ["O", 0.0202, 0.448, 0.4531], ["Mg", 0.8144, 0.9426, 0.9029], ["O", 0.3105, 0.96, 0.6515], ["O", 0.2581, 0.6221, 0.7373], ["O", 0.5254, 0.0231, 0.4564], ["O", 0.1832, 0.7234, 0.8004], ["O", 0.3171, 0.1722, 0.7148], ["O", 0.8442, 0.9091, 0.9798], ["O", 0.4883, 0.2599, 0.9619], ["O", 0.555, 0.9487, 0.5663], ["O", 0.1409, 0.6227, 0.9834], ["O", 0.3007, 0.0406, 0.5717], ["O", 0.5563, 0.2231, 0.7498], ["Mg", 0.3049, 0.4025, 0.6122], ["O", 0.9925, 0.7472, 0.9485], ["O", 0.2096, 0.5363, 0.5843], ["O", 0.1912, 0.6876, 0.9102], ["O", 0.8866, 0.3813, 0.8055], ["O", 0.6464, 0.0947, 0.9902], ["O", 0.4435, 0.4884, 0.6383], ["O", 0.0845, 0.0991, 0.5816], ["Mg", 0.51, 0.2072, 0.693], ["Mg", 0.3778, 0.5075, 0.9097], ["P", 0.7757, 0.3953, 0.8338], ["O", 0.2818, 0.446, 0.9576], ["P", 0.2464, 0.8315, 0.654], ["O", 0.269, 0.2871, 0.4569], ["O", 0.1453, 0.8326, 0.6862], ["O", 0.7454, 0.4977, 0.7286], ["O", 0.5529, 0.2503, 0.5053], ["Mg", 0.7212, 0.7224, 0.487], ["O", 0.1739, 0.487, 0.5115], ["Mg", 0.1426, 0.3631, 0.9231], ["O", 0.8081, 0.2597, 0.5834], ["O", 0.1118, 0.9648, 0.5082], ["P", 0.0729, 0.0955, 0.8737]]}, "structure_after_r2scan": {"lattice_angstrom": [[10.88, 0.0, 0.0], [0.0, 10.88, 0.0], [0.0, 0.0, 33.266]], "sites_fractional": [["Si", 0.0182, 0.0358, 0.4088], ["Si", 0.2342, 0.2369, 0.4109], ["Si", 0.96, 0.4441, 0.4074], ["Si", 0.2568, 0.7771, 0.4072], ["Si", 0.4777, 0.9721, 0.4119], ["Si", 0.7884, 0.3008, 0.4065], ["Si", 0.5531, 0.5002, 0.411], ["Si", 0.7279, 0.7399, 0.4098], ["Si", 0.1212, 0.3692, 0.3672], ["Si", 0.3768, 0.1238, 0.3721], ["Si", 0.1171, 0.8866, 0.369], ["Si", 0.355, 0.635, 0.3655], ["Si", 0.6366, 0.3755, 0.3634], ["Si", 0.867, 0.1306, 0.3704], ["Si", 0.6148, 0.87, 0.3677], ["Si", 0.8799, 0.6257, 0.3735], ["Si", 0.997, 0.2459, 0.3264], ["Si", 0.2517, 0.0042, 0.3279], ["Si", 0.9998, 0.7494, 0.329], ["Si", 0.2433, 0.4969, 0.3264], ["Si", 0.4986, 0.2469, 0.3283], ["Si", 0.7461, 0.9981, 0.3288], ["Si", 0.4967, 0.7458, 0.3259], ["Si", 0.7585, 0.5098, 0.3264], ["Si", 0.125, 0.125, 0.2862], ["Si", 0.375, 0.375, 0.2862], ["Si", 0.125, 0.625, 0.2862], ["Si", 0.375, 0.875, 0.2862], ["Si", 0.625, 0.125, 0.2862], ["Si", 0.875, 0.375, 0.2862], ["Si", 0.625, 0.625, 0.2862], ["Si", 0.875, 0.875, 0.2862], ["Si", 0.0, 0.0, 0.2453], ["Si", 0.25, 0.25, 0.2453], ["Si", 0.0, 0.5, 0.2453], ["Si", 0.25, 0.75, 0.2453], ["Si", 0.5, 0.0, 0.2453], ["Si", 0.75, 0.25, 0.2453], ["Si", 0.5, 0.5, 0.2453], ["Si", 0.75, 0.75, 0.2453], ["Si", 0.125, 0.375, 0.2044], ["Si", 0.375, 0.125, 0.2044], ["Si", 0.125, 0.875, 0.2044], ["Si", 0.375, 0.625, 0.2044], ["Si", 0.625, 0.375, 0.2044], ["Si", 0.875, 0.125, 0.2044], ["Si", 0.625, 0.875, 0.2044], ["Si", 0.875, 0.625, 0.2044], ["Si", 0.0, 0.25, 0.1635], ["Si", 0.25, 0.0, 0.1635], ["Si", 0.0, 0.75, 0.1635], ["Si", 0.25, 0.5, 0.1635], ["Si", 0.5, 0.25, 0.1635], ["Si", 0.75, 0.0, 0.1635], ["Si", 0.5, 0.75, 0.1635], ["Si", 0.75, 0.5, 0.1635], ["Si", 0.125, 0.125, 0.1226], ["Si", 0.375, 0.375, 0.1226], ["Si", 0.125, 0.625, 0.1226], ["Si", 0.375, 0.875, 0.1226], ["Si", 0.625, 0.125, 0.1226], ["Si", 0.875, 0.375, 0.1226], ["Si", 0.625, 0.625, 0.1226], ["Si", 0.875, 0.875, 0.1226], ["Si", 0.0039, 0.9982, 0.0819], ["Si", 0.2548, 0.2496, 0.0814], ["Si", 0.9976, 0.5047, 0.0802], ["Si", 0.2447, 0.752, 0.0784], ["Si", 0.4968, 0.9981, 0.083], ["Si", 0.7527, 0.2515, 0.0828], ["Si", 0.4993, 0.4966, 0.0802], ["Si", 0.7528, 0.7443, 0.083], ["Si", 0.1258, 0.3759, 0.0421], ["Si", 0.3766, 0.1182, 0.04], ["Si", 0.1182, 0.8812, 0.0348], ["Si", 0.3736, 0.6232, 0.0382], ["Si", 0.6284, 0.3672, 0.0398], ["Si", 0.8823, 0.1297, 0.0435], ["Si", 0.622, 0.8674, 0.0457], ["Si", 0.8707, 0.6294, 0.0365], ["Si", 0.0208, 0.2361, 0.001], ["Si", 0.2303, 0.0287, 0.9955], ["Si", 0.9494, 0.7965, 0.9962], ["Si", 0.2378, 0.5035, 0.9985], ["Si", 0.5439, 0.1986, 0.0032], ["Si", 0.7507, 0.9966, 0.0111], ["Si", 0.5246, 0.7309, 0.0014], ["Si", 0.7237, 0.5158, 0.9985], ["O", 0.6278, 0.3703, 0.6802], ["O", 0.9669, 0.6617, 0.7627], ["O", 0.9881, 0.3582, 0.6578], ["P", 0.2334, 0.1628, 0.5737], ["O", 0.5496, 0.1396, 0.8064], ["Mg", 0.3635, 0.7602, 0.4849], ["O", 0.6439, 0.4579, 0.5997], ["Mg", 0.0878, 0.9159, 0.5639], ["O", 0.9869, 0.6346, 0.8377], ["O", 0.9726, 0.7739, 0.5636], ["Mg", 0.1243, 0.5609, 0.865], ["O", 0.7272, 0.2861, 0.4541], ["Mg", 0.895, 0.4751, 0.7493], ["O", 0.7407, 0.8035, 0.4532], ["O", 0.7145, 0.2561, 0.839], ["O", 0.5347, 0.4195, 0.4532], ["O", 0.5099, 0.6384, 0.9036], ["Mg", 0.5138, 0.0614, 0.583], ["O", 0.2365, 0.4231, 0.8751], ["O", 0.2872, 0.9898, 0.9541], ["O", 0.1538, 0.2502, 0.7812], ["O", 0.0301, 0.5243, 0.9212], ["O", 0.6191, 0.6213, 0.9882], ["O", 0.9856, 0.1087, 0.8279], ["P", 0.6945, 0.1302, 0.8155], ["P", 0.2498, 0.6175, 0.7814], ["Mg", 0.7061, 0.2769, 0.617], ["Mg", 0.1, 0.9698, 0.8126], ["Mg", 0.3776, 0.314, 0.5047], ["Mg", 0.0708, 0.6823, 0.7123], ["O", 0.7059, 0.0271, 0.8443], ["P", 0.5632, 0.5538, 0.6208], ["P", 0.2633, 0.5434, 0.5409], ["P", 0.6287, 0.4952, 0.6994], ["O", 0.5696, 0.1649, 0.626], ["P", 0.4631, 0.2083, 0.7762], ["O", 0.1261, 0.1339, 0.4203], ["Mg", 0.0682, 0.6548, 0.5991], ["Mg", 0.5083, 0.5027, 0.7816], ["O", 0.1489, 0.0299, 0.7607], ["O", 0.5343, 0.7516, 0.4994], ["O", 0.4231, 0.3344, 0.7927], ["O", 0.3808, 0.6222, 0.7966], ["O", 0.4573, 0.1585, 0.8932], ["O", 0.1549, 0.8167, 0.6099], ["O", 0.216, 0.7074, 0.4482], ["P", 0.5237, 0.7811, 0.9119], ["O", 0.0445, 0.4919, 0.7168], ["O", 0.6552, 0.4678, 0.8126], ["O", 0.9185, 0.002, 0.5297], ["Mg", 0.193, 0.1243, 0.6617], ["P", 0.5392, 0.2477, 0.9156], ["O", 0.7513, 0.4658, 0.9534], ["Mg", 0.6501, 0.518, 0.9073], ["P", 0.6343, 0.3572, 0.4815], ["Mg", 0.7803, 0.447, 0.5581], ["O", 0.4892, 0.7963, 0.9582], ["O", 0.8057, 0.2142, 0.6639], ["O", 0.7017, 0.4641, 0.5023], ["O", 0.3768, 0.4595, 0.5434], ["Mg", 0.0891, 0.6046, 0.473], ["O", 0.5493, 0.6713, 0.5985], ["Mg", 0.8291, 0.3249, 0.9262], ["Mg", 0.2487, 0.3537, 0.821], ["O", 0.5055, 0.5236, 0.7217], ["Mg", 0.5905, 0.7798, 0.556], ["O", 0.2493, 0.2376, 0.6139], ["O", 0.6766, 0.2208, 0.9171], ["O", 0.3057, 0.7349, 0.6604], ["O", 0.6324, 0.5903, 0.6625], ["O", 0.9183, 0.2851, 0.7268], ["Mg", 0.9413, 0.2115, 0.7813], ["P", 0.9289, 0.2394, 0.6831], ["O", 0.2084, 0.4477, 0.6655], ["O", 0.435, 0.8597, 0.8888], ["O", 0.0172, 0.1769, 0.4984], ["O", 0.3704, 0.8657, 0.4264], ["O", 0.2317, 0.2531, 0.5379], ["O", 0.6475, 0.61, 0.4252], ["P", 0.2165, 0.1494, 0.7556], ["O", 0.1283, 0.1389, 0.9876], ["Mg", 0.348, 0.5822, 0.6859], ["Mg", 0.6246, 0.9198, 0.4905], ["O", 0.0298, 0.5865, 0.6518], ["O", 0.9746, 0.8482, 0.8086], ["P", 0.011, 0.717, 0.8024], ["O", 0.7874, 0.4367, 0.8735], ["Mg", 0.3362, 0.01, 0.9001], ["O", 0.9213, 0.5591, 0.5624], ["O", 0.4185, 0.5544, 0.4029], ["O", 0.9342, 0.0329, 0.8971], ["P", 0.0871, 0.6406, 0.9395], ["P", 0.0706, 0.4684, 0.6726], ["Mg", 0.1173, 0.3245, 0.4878], ["O", 0.3468, 0.1235, 0.7798], ["O", 0.9631, 0.9953, 0.4535], ["O", 0.6591, 0.8173, 0.9064], ["O", 0.5201, 0.3846, 0.9017], ["O", 0.7572, 0.702, 0.5388], ["O", 0.9739, 0.3016, 0.9603], ["O", 0.1824, 0.508, 0.7998], ["O", 0.05, 0.2344, 0.8874], ["O", 0.2854, 0.6769, 0.5299], ["Mg", 0.9354, 0.1674, 0.5567], ["P", 0.8979, 0.6808, 0.5391], ["O", 0.7696, 0.1339, 0.7782], ["P", 0.012, 0.0334, 0.4965], ["O", 0.942, 0.6731, 0.4958], ["O", 0.1561, 0.0317, 0.8682], ["O", 0.0216, 0.1395, 0.6774], ["O", 0.0181, 0.4484, 0.4525], ["Mg", 0.7735, 0.9527, 0.8917], ["O", 0.2674, 0.9664, 0.6538], ["O", 0.2426, 0.6275, 0.7358], ["O", 0.5428, 0.0199, 0.4513], ["O", 0.1664, 0.7313, 0.7982], ["O", 0.253, 0.1873, 0.7141], ["O", 0.8418, 0.9015, 0.9836], ["O", 0.4891, 0.2499, 0.9604], ["O", 0.5977, 0.9522, 0.5482], ["O", 0.1391, 0.615, 0.9827], ["O", 0.3375, 0.0722, 0.5689], ["O", 0.5199, 0.2101, 0.7358], ["Mg", 0.2974, 0.4127, 0.6128], ["O", 0.9885, 0.7418, 0.9498], ["O", 0.1996, 0.5361, 0.5827], ["O", 0.1828, 0.6823, 0.9094], ["O", 0.8702, 0.3831, 0.8024], ["O", 0.6476, 0.0918, 0.9904], ["O", 0.4394, 0.5012, 0.6357], ["O", 0.1049, 0.0999, 0.579], ["Mg", 0.5813, 0.1984, 0.6815], ["Mg", 0.37, 0.4899, 0.9086], ["P", 0.7586, 0.3939, 0.8307], ["O", 0.2745, 0.4357, 0.9567], ["P", 0.2118, 0.8376, 0.653], ["O", 0.2718, 0.2923, 0.4547], ["O", 0.1067, 0.8273, 0.6838], ["O", 0.7363, 0.5212, 0.7265], ["O", 0.5593, 0.2758, 0.5083], ["Mg", 0.6797, 0.655, 0.4858], ["O", 0.1751, 0.4885, 0.5089], ["Mg", 0.1275, 0.3568, 0.923], ["O", 0.8207, 0.2842, 0.5729], ["O", 0.1301, 0.9644, 0.5053], ["P", 0.0297, 0.1038, 0.8726]]}, "definitions": "The barrier for holes is the channel's valence edge less the insulator's, and that for electrons is the insulator's conduction edge less the channel's. By our own rule, the glass's valence edge passes over one filled level for every 20 anions, which in oxides usually puts it 0.2 to 0.7 eV under the highest, and with nitrogen can put it further. Its conduction edge passes over up to as many empty levels that are spread over fewer than ten atoms.", "run_times": ["r²SCAN and HSE06 on the channel's crystal in our DFT code (8 atoms): 26 s on 16 vCPUs (Intel Xeon).", "melt, quench and vibrations of the glass with PET-MAD, 6 runs (117 atoms): 2,552 to 2,746 s each on 4 vCPUs (AMD EPYC).", "r²SCAN relaxation of the glass in our DFT code, 6 runs (117 atoms): 123 to 1,277 s each on 16 vCPUs (AMD EPYC, Intel Xeon).", "levels of the glass in our DFT code, once with HSE06 and twice with dielectric-dependent PBE0, 6 runs (117 atoms): 252 to 378 s each on 16 vCPUs (AMD EPYC, Intel Xeon).", "melt and quench of the insulator on the channel with PET-MAD, 10 runs (234 atoms): 1,162 to 1,395 s each on 16 vCPUs (AMD EPYC, Intel Xeon).", "r²SCAN relaxation of the stack in our DFT code, 10 runs (234 atoms): 150 to 381 s each on 16 vCPUs (Intel Xeon)."]}